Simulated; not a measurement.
{"formula": "RbKPuCl6", "space_group": "Cc", "property": "orbital make-up of the electronic states", "method": {"name": "r²SCAN+U (U = 1 eV on Pu), with Löwdin's projections of the states", "program": "dft", "known_error": "We haven't tested it with a U on an f shell, and without a U another choice of orbitals often changes a share by 10 to 60% of itself, and typically moves a centre by 0.1 eV, or by 0.3 for an early metal's d and 0.7 for a metal's p."}, "notes": ["The DFT code projects the states on free atoms' orbitals, made orthogonal by Löwdin's method, and our own script averages over energy, so counts and shares are approximate.", "A shell's centre is the mean energy of the middle 80% of its filled states, over all its element's atoms, and its marks are the means around their 10% and 90% points. Its count includes its share of the bonds, so a formally empty shell has one too.", "Energies are from the valence-band top, and states are counted down to −12 eV, or −17 for Rb 4p, K 3p, Pu 6d and Cl 3p. A shell may have gaps between its marks, so its centre is a mean and needn't be a level. Weight in a distant band can pull a mark far out, and the centre too.", "The U lowers the filled states of the shell that it acts on and raises the empty ones, so these figures depend on its size.", "In reality the 5f states of Pu are much changed by spin–orbit coupling and by correlation, which are left out, so their figures are only a rough guide.", "The shares of the highest filled and the lowest empty state are means over any states that are degenerate with them. Those within 0.3 eV can differ, since a flatter band nearby can outweigh that state.", "The rest of the states lies in shells that aren't named, such as most elements' outer s, or in no orbital, as between the atoms. Most metals' empty p shells aren't projected on, so their neighbours' counts and shares take in part of that weight.", "The d shell of Pu is wide enough to take in part of the neighbours' states, so its weight in the filled states can be too high.", "These states are calculated without spin–orbit coupling, which would split Rb 4p.", "The remaining notes are on the crystal's structure and ground state.", "r²SCAN+U can choose the wrong magnetic order, or give one to a crystal that really has none."], "caution": "The crystal's structure or ground state is in some doubt; see the notes after the results.", "structure": {"cell": {"a": 7.4, "b": 12.985, "c": 11.573, "beta": 90.22}, "sites": [["Rb", "4a", 0, 0.0106, 0], ["K", "4a", 0.002, 0.3258, 0.26], ["Pu", "4a", 0.0019, 0.3437, 0.863], ["Cl", "4a", 0.062, 0.1685, 0.7596], ["Cl", "4a", 0.2115, 0.109, 0.2449], ["Cl", "4a", 0.2188, 0.4571, 0.7393], ["Cl", "4a", 0.2701, 0.2918, 0.9968], ["Cl", "4a", 0.2959, 0.2585, 0.5043], ["Cl", "4a", 0.4484, 0.0135, 0.9768]], "relaxed_in": "r²SCAN+U (U = 1 eV on Pu)", "starting_structure": "a calculated one from the Alexandria database"}, "values": {"filled_shells": {"Rb 4p": {"electrons_per_atom": 6.0, "centre_eV": -8.69, "lower_mark_eV": -8.7, "upper_mark_eV": -8.7}, "K 3p": {"electrons_per_atom": 6.0, "centre_eV": -11.78, "lower_mark_eV": -11.8, "upper_mark_eV": -11.8}, "Pu 6d": {"electrons_per_atom": 2.3, "centre_eV": null, "lower_mark_eV": null, "upper_mark_eV": -1.7}, "Pu 5f": {"electrons_per_atom": 4.8, "centre_eV": -1.48, "lower_mark_eV": -2.2, "upper_mark_eV": -0.3}, "Cl 3p": {"electrons_per_atom": 5.4, "centre_eV": -1.38, "lower_mark_eV": -2.4, "upper_mark_eV": -0.5}}, "shares_within_0.3_eV_of_the_valence_band_top_percent": {"Cl 3p": 64, "Pu 5f": 34, "the rest": 2}, "shares_within_0.3_eV_of_the_conduction_band_bottom_percent": {"Pu 5f": 86, "Cl 3p": 12, "the rest": 2}, "shares_of_the_highest_filled_state_percent": {"Cl 3p": 60, "Pu 5f": 38, "the rest": 2}, "shares_of_the_lowest_empty_state_percent": {"Pu 5f": 93, "Cl 3p": 6, "the rest": 1}, "other_spins_edge_below_the_valence_band_top_eV": 0.39, "other_spins_edge_above_the_conduction_band_bottom_eV": 1.06, "top_and_bottom_have_opposite_spins": false}, "ground_state": {"method": "r²SCAN+U", "program": "dft", "energy_above_hull_meV_per_atom": 5, "magnetic_order": "ferromagnetic", "kind_of_order_is_decided_in_this_method": false}, "notes_on_the_results": {"notes": ["Part of Pu 6d lies far down, among the s bands, which pull its lower mark down to −13.7 eV, and can pull its centre too, which comes out at −4.76 eV, so neither is given as a value.", "The highest energy at which Rb 4p holds most of the states is −8.65 eV, and the next band begins 5.80 eV above that. The highest energy at which K 3p holds most of the states is −11.70 eV, and the next band begins 2.95 eV above that.", "The remaining notes are on the crystal's structure and ground state.", "The crystal's relaxation moved far from the starting structure.", "The crystal's relaxation began in space group P-31c with 18 atoms in the primitive cell, and didn't keep that symmetry.", "The ground state's moments on plutonium are the spins alone, without the orbital moments that spin–orbit coupling brings. The real moments on plutonium, and their order, may be quite different, or they may vanish.", "The magnetic order is undecided, since the lowest states are too close to rank with confidence. The spins lie 7.1 Å or more apart and hardly couple, so they would be paramagnetic at all but the lowest temperatures.", "The electrons with a U may settle in several states, and this is the lowest that a search found in this cell. An order of f orbitals can distort a crystal far more here than it really does."]}, "run_times": {"this_property": ["r²SCAN+U single point with density of states (18 atoms, 48 k-points, 405-point k-mesh for the density of states, spin-polarised): 4.6 min on 16 vCPUs (Intel Xeon)."]}}